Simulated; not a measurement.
{"material": "amorphous SiO₂/largely crystalline HfO₂ with an oxide layer of B, at 3.6×10¹⁴ cations/cm²", "family": "thinner and thicker dipole layers between amorphous silica and largely crystalline hafnia", "design": {"dopant": "B", "codopant": null, "share": 50, "cations": 4}, "added_cations_1e14_per_cm2": {"B": 3.63}, "method": "Learned potentials made this structure. NEP89 quenched the two films, and PET-MAD relaxed them, and then, with every mass set to 25 u, melted the middle of the stack at 5000 K, held it at 3200 K for 4.5 ps, cooled it to 1400 K in 9 ps and then to 100 K, and relaxed it. r²SCAN at 500 eV (PAW, Γ point, dipole correction) then relaxed it for up to 12 steps, towards 0.12 eV/Å. Atoms tagged 0 stayed where the potentials put them, and those tagged 2 moved as one body. The undoped stacks' and crystalline oxides' values were calculated beforehand in the DFT code, with the same PAW files. A threshold shift is the vacuum step of a blank, which is the same stack with a layer of HfO₂, less this stack's. The blank's layer has as many cations as this one. What HSE06 adds to the blank is taken from a blank with eight. No cell was tested for whether bonds still join the silica to the hafnia.", "check_against_measurements": "At this dose the method failed its check. With La, Al and Y, mean shifts from the blank were 0.165 V off, where predicting no shift gives 0.166, though the three came out in the measured order. From the stack with no layer, which wasn't the check's zero, they were 0.05 V off. The measured values were interpolated or scaled from other doses, and the other elements and quantities are unchecked at this one. No measured shift was compared for B.", "limits": "There is no silicon channel, gate metal or fixed charge, and the layer was put at the interface by hand. The potentials have no explicit long-range electrostatics. PET-MAD's energies favour large dipoles more than r²SCAN's do, so it probably exaggerates differences between layers. The slab's free faces can set its gap. The melt's height is fixed by an assumed volume for each oxide, which the added thickness mostly repeats.", "note": "This is one small glass. Its step scatters from glass to glass by 0.6 to 1.2 V, depending on the layer, so only the mean of many is a prediction. A state's shares are as the DFT code divides it among the atoms, and another division would give other shares.", "zero_of_the_shifts": "The blank only adds HfO₂ to HfO₂, which should shift nothing, yet its vacuum step lies 0.21 ± 0.05 V from that of the stack with no layer, for an unknown cause. So the zero of these shifts is unsure by about that much, and those from the blank were mostly more negative than the measured ones. This layer's mean shift is negative from the blank and positive from the stack with no layer, so the calculation doesn't show which way it moves a threshold.", "threshold_shift_of_all_cells_V": {"mean": -0.098, "standard_error": 0.08, "cells": 127, "mean_from_the_stack_with_no_layer": 0.111}, "r2SCAN": {"vacuum_step_hafnia_less_silica_eV": -2.296, "slab_gap_eV": 3.847, "highest_filled_state_shares": {"O": 0.96, "Si": 0.03, "Hf": 0.01, "B": 0.0}, "lowest_empty_state_shares": {"O": 0.39, "Si": 0.0, "Hf": 0.6, "B": 0.0}, "threshold_shift_V": 1.376, "largest_force_left_eV_per_angstrom": 0.277, "dopants": {"B": {"effective_coordination_number": 2.7, "oxygen_bond_angstrom": 1.335, "share_of_its_oxygens_on_Si": 0.36, "share_of_its_oxygens_on_Hf": 0.64}}, "Si_O_Si_bridges": 41, "oxygens_on_one_Si": 14, "O_O_bonds": 0}, "structure_from_the_learned_potentials": {"cell_angstrom": [10.5, 10.5, 28.0], "elements": "O Si O Si O O O O O O Si O Si O O O O Si O Si O O O Si O O Si O O O O Si Si Si O O Si O Si O O O O O O O Si Si Si O Si O Si Si O Si O O O O Si O Si Si O O O O O O Si O O Hf O O Hf Hf Hf Hf O Hf O O Hf O Hf Hf Hf Hf O Hf O O O Hf O O Hf Hf O O O O O O O O O O O Hf Hf O O O O O Hf O Hf Hf O Hf Hf O O O Hf O O O O O O O Hf O O O O O O O B B B O B O O O O O", "tags": "0111001110100100101001000110011000001110001100011101000001111011111110112112122221121222211112211221122221221212112122212112111222211211111212111111111111", "positions_angstrom": [[3.092, 1.121, 7.838], [10.136, 8.961, 11.813], [5.266, 5.854, 10.137], [6.161, 0.108, 10.362], [2.183, 6.984, 6.046], [3.866, 6.94, 8.087], [1.428, 1.938, 10.047], [9.995, 8.092, 10.421], [2.479, 0.488, 11.974], [9.058, 6.115, 8.756], [3.198, 9.99, 10.872], [5.565, 9.463, 7.679], [1.804, 0.98, 8.803], [10.338, 5.631, 10.877], [3.583, 2.873, 6.024], [0.832, 9.074, 6.685], [8.787, 2.124, 10.79], [8.568, 6.41, 7.245], [2.168, 10.035, 9.592], [7.041, 9.083, 8.241], [3.903, 4.361, 8.32], [2.649, 5.727, 10.196], [1.005, 6.893, 8.358], [4.42, 4.039, 6.806], [9.868, 6.897, 6.356], [5.27, 5.203, 18.147], [1.063, 1.334, 18.024], [9.535, 0.22, 5.677], [8.294, 2.97, 8.306], [8.961, 3.926, 12.588], [4.564, 0.075, 10.281], [8.001, 0.454, 6.209], [0.483, 0.132, 6.411], [3.167, 1.306, 6.232], [6.786, 10.088, 5.472], [8.024, 4.979, 6.622], [4.129, 8.344, 13.153], [5.653, 4.684, 12.532], [6.331, 5.062, 11.109], [7.524, 7.674, 7.487], [7.779, 2.079, 6.031], [0.487, 0.898, 7.858], [6.878, 9.201, 9.835], [7.702, 5.903, 11.387], [7.997, 10.326, 7.739], [5.934, 3.531, 7.013], [3.774, 6.914, 6.442], [7.645, 2.533, 9.739], [1.083, 1.169, 11.476], [10.478, 10.453, 11.324], [7.532, 3.424, 6.955], [5.367, 9.254, 13.504], [3.947, 5.738, 9.194], [5.308, 9.598, 6.082], [4.627, 8.132, 5.731], [0.841, 7.464, 6.834], [4.285, 0.281, 5.665], [6.621, 1.33, 9.413], [2.79, 8.566, 14.15], [8.951, 8.934, 12.982], [9.221, 2.341, 12.367], [4.343, 5.45, 5.978], [10.316, 6.703, 9.604], [5.019, 5.355, 13.868], [6.726, 3.729, 10.315], [9.414, 6.278, 13.367], [4.428, 6.77, 13.365], [3.556, 8.594, 11.625], [0.586, 2.679, 17.238], [1.712, 0.873, 5.6], [9.14, 5.414, 12.018], [8.511, 1.373, 13.412], [3.807, 3.158, 20.522], [7.12, 10.361, 13.612], [3.857, 4.394, 14.469], [9.008, 8.404, 22.476], [4.141, 10.065, 18.411], [10.305, 3.153, 22.104], [2.393, 8.406, 21.004], [5.057, 3.154, 22.106], [6.528, 10.154, 20.714], [6.697, 1.617, 16.884], [7.431, 10.138, 17.164], [9.057, 6.652, 20.519], [9.124, 10.183, 18.438], [9.007, 1.406, 22.476], [10.304, 6.653, 22.104], [10.306, 10.152, 22.105], [7.642, 1.403, 21.001], [9.178, 7.583, 14.746], [8.33, 8.372, 18.974], [4.168, 3.327, 18.189], [2.748, 4.901, 18.874], [9.057, 10.152, 20.519], [3.759, 8.406, 22.48], [6.857, 4.871, 16.778], [0.496, 7.064, 17.56], [3.758, 4.91, 22.48], [2.392, 4.906, 21.005], [4.121, 6.826, 18.48], [6.121, 5.525, 15.056], [0.949, 4.904, 22.527], [3.758, 1.407, 22.479], [9.008, 4.905, 22.477], [1.28, 6.655, 20.715], [0.658, 8.228, 14.961], [9.058, 3.154, 20.518], [6.201, 8.403, 22.524], [10.354, 1.363, 19.126], [6.53, 3.153, 20.716], [3.245, 9.875, 16.706], [5.056, 10.153, 22.105], [1.48, 5.188, 17.271], [2.928, 6.786, 16.873], [6.2, 1.403, 22.527], [8.438, 6.289, 16.408], [1.279, 3.154, 20.717], [1.279, 10.156, 20.716], [7.643, 4.903, 21.001], [7.926, 1.42, 18.776], [2.392, 1.405, 21.005], [9.173, 6.614, 18.309], [7.887, 4.956, 18.76], [7.642, 8.404, 21.001], [1.806, 8.55, 16.808], [0.651, 10.323, 17.457], [8.113, 3.18, 16.785], [3.807, 10.155, 20.521], [5.056, 6.653, 22.105], [6.528, 6.653, 20.714], [3.808, 6.656, 20.52], [5.572, 3.271, 16.716], [6.653, 0.4, 11.823], [0.95, 8.404, 22.528], [6.426, 0.948, 15.121], [2.543, 1.436, 18.719], [9.345, 3.132, 18.423], [5.248, 8.422, 18.369], [10.377, 4.863, 18.478], [0.95, 1.403, 22.528], [5.104, 1.366, 18.232], [6.2, 4.902, 22.526], [2.611, 8.493, 18.86], [1.611, 4.939, 15.286], [2.826, 4.332, 15.32], [1.485, 8.384, 13.831], [7.969, 9.235, 16.305], [0.349, 2.181, 12.466], [2.438, 4.94, 11.231], [0.964, 8.364, 12.589], [7.511, 8.784, 15.111], [9.231, 8.833, 16.656], [3.011, 3.723, 16.617], [2.335, 4.205, 12.191]]}, "structure_after_r2SCAN": {"cell_angstrom": [10.5, 10.5, 28.0], "elements": "O Si O Si O O O O O O Si O Si O O O O Si O Si O O O Si O O Si O O O O Si Si Si O O Si O Si O O O O O O O Si Si Si O Si O Si Si O Si O O O O Si O Si Si O O O O O O Si O O Hf O O Hf Hf Hf Hf O Hf O O Hf O Hf Hf Hf Hf O Hf O O O Hf O O Hf Hf O O O O O O O O O O O Hf Hf O O O O O Hf O Hf Hf O Hf Hf O O O Hf O O O O O O O Hf O O O O O O O B B B O B O O O O O", "tags": "0111001110100100101001000110011000001110001100011101000001111011111110112112122221121222211112211221122221221212112122212112111222211211111212111111111111", "positions_angstrom": [[3.092, 1.121, 7.838], [10.214, 9.05, 11.593], [5.317, 5.912, 10.056], [6.143, 0.182, 10.323], [2.183, 6.984, 6.046], [3.866, 6.94, 8.087], [1.469, 2.011, 10.007], [10.028, 8.166, 10.244], [2.495, 0.592, 11.938], [9.058, 6.115, 8.756], [3.221, 10.11, 10.827], [5.565, 9.463, 7.679], [1.804, 0.98, 8.803], [10.411, 5.704, 10.848], [3.583, 2.873, 6.024], [0.832, 9.074, 6.685], [8.779, 2.16, 10.813], [8.568, 6.41, 7.245], [2.158, 10.05, 9.59], [7.041, 9.083, 8.241], [3.903, 4.361, 8.32], [2.695, 5.739, 10.242], [1.005, 6.893, 8.358], [4.42, 4.039, 6.806], [9.868, 6.897, 6.356], [5.468, 5.86, 17.928], [1.266, 1.951, 17.709], [9.535, 0.22, 5.677], [8.294, 2.97, 8.306], [8.998, 4.032, 12.55], [4.548, 0.209, 10.182], [8.001, 0.454, 6.209], [0.483, 0.132, 6.411], [3.167, 1.306, 6.232], [6.786, 10.088, 5.472], [8.024, 4.979, 6.622], [4.162, 8.522, 13.114], [5.762, 4.843, 12.452], [6.416, 5.168, 11.012], [7.524, 7.674, 7.487], [7.779, 2.079, 6.031], [0.487, 0.898, 7.858], [6.857, 9.262, 9.841], [7.785, 6.01, 11.292], [7.997, 10.326, 7.739], [5.934, 3.531, 7.013], [3.774, 6.914, 6.442], [7.659, 2.569, 9.734], [1.097, 1.269, 11.431], [10.519, 10.561, 11.17], [7.532, 3.424, 6.955], [5.318, 9.45, 13.638], [3.947, 5.738, 9.194], [5.308, 9.598, 6.082], [4.627, 8.132, 5.731], [0.841, 7.464, 6.834], [4.285, 0.281, 5.665], [6.64, 1.383, 9.38], [2.796, 8.794, 14.065], [9.046, 8.996, 12.721], [9.221, 2.439, 12.368], [4.343, 5.45, 5.978], [10.332, 6.721, 9.549], [5.166, 5.612, 13.734], [6.776, 3.795, 10.287], [9.502, 6.394, 13.29], [4.444, 6.954, 13.226], [3.662, 8.752, 11.584], [0.676, 3.194, 16.866], [1.712, 0.873, 5.6], [9.2, 5.511, 11.969], [8.461, 1.548, 13.464], [4.067, 3.839, 20.232], [6.849, 10.802, 13.693], [4.044, 4.632, 14.356], [9.268, 9.085, 22.187], [4.302, 10.695, 18.087], [10.565, 3.834, 21.815], [2.653, 9.087, 20.714], [5.317, 3.835, 21.817], [6.788, 10.835, 20.425], [6.834, 2.228, 16.674], [8.04, 10.973, 16.626], [9.317, 7.334, 20.229], [9.422, 10.838, 18.18], [9.267, 2.087, 22.187], [10.564, 7.334, 21.815], [10.566, 10.834, 21.816], [7.902, 2.085, 20.711], [9.241, 7.9, 14.435], [8.482, 9.081, 18.695], [4.356, 3.954, 17.987], [2.971, 5.594, 18.614], [9.317, 10.834, 20.23], [4.019, 9.088, 22.19], [7.048, 5.456, 16.601], [0.785, 7.739, 17.398], [4.018, 5.591, 22.191], [2.652, 5.588, 20.715], [4.365, 7.515, 18.194], [6.303, 5.99, 14.827], [1.209, 5.585, 22.237], [4.018, 2.088, 22.19], [9.268, 5.586, 22.188], [1.54, 7.337, 20.426], [0.667, 8.568, 14.72], [9.318, 3.835, 20.229], [6.461, 9.084, 22.235], [10.618, 2.014, 18.877], [6.79, 3.834, 20.426], [3.395, 10.522, 16.38], [5.316, 10.834, 21.816], [1.723, 5.887, 17.021], [3.177, 7.435, 16.581], [6.46, 2.084, 22.238], [8.591, 6.798, 16.169], [1.539, 3.835, 20.428], [1.539, 10.837, 20.427], [7.903, 5.585, 20.712], [8.155, 2.043, 18.532], [2.652, 2.086, 20.716], [9.389, 7.338, 17.982], [8.114, 5.63, 18.511], [7.902, 9.085, 20.712], [2.02, 9.142, 16.403], [0.862, 10.91, 17.197], [8.259, 3.772, 16.534], [4.067, 10.836, 20.232], [5.316, 7.334, 21.815], [6.788, 7.334, 20.425], [4.068, 7.338, 20.231], [5.725, 3.892, 16.543], [6.533, 0.554, 11.81], [1.21, 9.085, 22.239], [6.099, 1.485, 15.053], [2.747, 2.09, 18.409], [9.568, 3.76, 18.107], [5.484, 9.113, 17.985], [10.57, 5.505, 18.093], [1.21, 2.084, 22.239], [5.335, 1.965, 18.049], [6.46, 5.584, 22.237], [2.879, 9.144, 18.569], [1.85, 5.498, 15.056], [2.981, 4.755, 15.156], [1.514, 8.589, 13.621], [8.351, 9.799, 16.017], [0.337, 2.207, 12.475], [2.433, 4.955, 11.265], [1.079, 8.472, 12.36], [7.709, 9.292, 14.941], [9.466, 9.182, 16.48], [3.1, 4.23, 16.484], [2.266, 4.215, 12.213]]}, "run_times": ["melt and quench of 2 cells with the learned potential PET-MAD, 64 runs (154 atoms): 2,157 to 5,452 s each on 4 vCPUs (AMD EPYC, Intel Xeon).", "r²SCAN relaxation, 128 runs (154 atoms): 102 to 802 s each on 16 vCPUs (AMD EPYC, Intel Xeon).", "HSE06 single point, 4 runs (154 atoms): 323 to 417 s each on 16 vCPUs (AMD EPYC)."]}